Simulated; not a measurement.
{"formula": "Y2Zn2Sn", "space_group": "P4/mbm", "property": "orbital make-up of the electronic states", "method": {"name": "r²SCAN, with Löwdin's projections of the states", "program": "our DFT code", "known_error": "In our tests on 61 crystals, our DFT code and VASP agreed within 0.05 eV on a centre and 1 point on a share nine times in ten, but another choice of orbitals often changes a share by 10 to 60% of itself, and typically moves a centre by 0.1 eV, or by 0.3 for an early metal's d and 0.7 for a metal's p."}, "notes": ["Our DFT code projects the states on free atoms' orbitals, made orthogonal by Löwdin's method, and our own script averages over energy, so counts and shares are approximate.", "A shell's centre is the mean energy of the middle 80% of its filled states, over all its element's atoms, and its marks are the means around their 10% and 90% points. Its count includes its share of the bonds, so a formally empty shell has one too.", "In our tests against measurement (in arXiv:1505.05245 and arXiv:2007.11150), r²SCAN put the d states of Zn and Cd 1.6 to 3.2 eV too high.", "Energies are from the Fermi level, and states are counted down to −17 eV. A shell may have gaps between its marks, so its centre is a mean and needn't be a level. Weight in a distant band can pull a mark far out, and the centre too.", "Densities of states are of both spins, and are converged to about 5%, except beside narrow peaks and in dips. Those at the Fermi level are averaged over about 0.1 eV, so beside a steep edge they take in its tail.", "The rest of the states lies in shells that aren't named, such as most elements' outer s, or in no orbital, as between the atoms. Most metals' empty p shells aren't projected on, so their neighbours' counts and shares take in part of that weight.", "The d shell of Y is wide enough to take in part of the neighbours' states, so its weight in the filled states and at the Fermi level can be too high.", "These states are calculated without spin–orbit coupling, which would split Sn 5p."], "values": {"filled_shells": {"Y 4d": {"electrons_per_atom": 2.3, "centre_eV": -1.76, "lower_mark_eV": -5.9, "upper_mark_eV": -0.3}, "Zn 3d": {"electrons_per_atom": 9.9, "centre_eV": -7.44, "lower_mark_eV": -7.8, "upper_mark_eV": -7.2}, "Sn 5s": {"electrons_per_atom": 1.5, "centre_eV": -7.8, "lower_mark_eV": -9.0, "upper_mark_eV": -3.9}, "Sn 5p": {"electrons_per_atom": 3.5, "centre_eV": -2.66, "lower_mark_eV": -5.6, "upper_mark_eV": -0.9}}, "states_at_the_fermi_level_per_eV_per_atom": 0.31, "mean_states_per_eV_per_atom_in_ranges_from_the_fermi_level": {"−1.5 to 0 eV": 0.63, "−0.3 to 0 eV": 0.35, "0 to 0.3 eV": 0.38, "0 to 1.5 eV": 0.44}, "shares_at_the_fermi_level_percent": {"Y 4d": 66, "Sn 5p": 10, "Sn 5s": 1, "Zn 3d": 1, "the rest": 22}, "states_at_the_fermi_level_per_eV_per_atom_of_its_element": {"Y 4d": 0.51, "Zn 3d": 0.009, "Sn 5s": 0.018, "Sn 5p": 0.15}}, "structure": {"cell": {"a": 7.106, "c": 4.464}, "sites": [["Y", "4g", 0.1719, 0.6719, 0], ["Zn", "4h", 0.3776, 0.8776, 0.5], ["Sn", "2b", 0, 0, 0.5]], "relaxed_in": "r²SCAN", "starting_structure": "a calculated one from the Alexandria database"}, "ground_state": {"method": "r²SCAN", "program": "our DFT code", "energy_above_hull_meV_per_atom": 44, "magnetic_order": "none"}, "notes_on_the_results": {"notes": ["Within 1.5 eV of the Fermi level the density of states, per eV and atom and averaged over about 0.1 eV, is highest (0.97) at −0.50 eV. It stays above half of that from −1.83 to −0.28 eV, which reaches beyond those 1.5 eV. Within 1.5 eV of the Fermi level it is lowest (0.29) at +0.05 eV."]}, "run_times": {"this_property": ["Our DFT code, r²SCAN single point with density of states (10 atoms, 200 k-points, 1,500-point k-mesh for the density of states): 21 s on 16 vCPUs (Intel Xeon)."]}}